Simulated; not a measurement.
{"formula": "Cr4OF11", "space_group": "P1", "property": "magnetic ordering temperature, exchange couplings and magnons", "method": {"name": "r²SCAN+U (U = 1 eV on Cr) fit to collinear orders' energies, with a classical Monte Carlo", "program": "The DFT code and UppASD 6.0.2", "known_error": "On oxides and fluorides with a U it was mostly too low, and came within a quarter of the measured ordering temperature for 7 of 9 in our first test but only 1 of 11 in a second, where it gave 0.1 to 2 times the measured one, and it was far too high for a ferromagnetic iodide."}, "notes": ["Those differ slightly, which adds to the error of any difference between the runs, and can by itself fail a check.", "These values belong to the calculated collinear order, which may well not be the real one, and another order would have others.", "The couplings are from the energies of collinear orders, with the relaxed crystal held. 23 runs were made, in cells of up to 32 atoms. The k-meshes have 24 to 60 points.", "The model leaves out anisotropy, which can hold a collinear order against a small gain.", "The Curie–Weiss temperature is much rougher than an ordering temperature, and can have the wrong sign where couplings compete.", "A coupling's neighbours are the number of such pairs that an atom of its first site has, on average.", "With a U the couplings and magnons may still be too strong. Classical spins order too low, which can hide that in the temperature.", "An element's sites are numbered as they come in the structure.", "The remaining notes are on the crystal's structure and ground state.", "In our tests on five chlorides and bromides, the gap in r²SCAN with a U was up to 1.5 eV too narrow. We have tested no fluoride, whose gap may be several eV too narrow.", "r²SCAN+U can choose the wrong magnetic order, or give one to a crystal that really has none."], "caution": "Some of these results are doubtful; see the notes after them.", "values": {"curie_temperature_K": null, "mean_field_temperature_K": null, "curie_weiss_temperature_K": 546, "model_keeps_the_order": false, "magnon_bandwidth_meV": null, "mean_spins_with_what_they_induce_μB": {"Cr1": 2.5, "Cr2": 2.5, "Cr3": 3.0, "Cr4": 3.0}, "chief_couplings": [{"pair": "Cr1–Cr2", "distance_Å": 3.33, "neighbours": 1, "J_meV": 352.7}, {"pair": "Cr1–Cr2", "distance_Å": 3.62, "neighbours": 1, "J_meV": 10.2}, {"pair": "Cr1–Cr4", "distance_Å": 3.58, "neighbours": 1, "J_meV": -14.8}, {"pair": "Cr1–Cr4", "distance_Å": 3.65, "neighbours": 1, "J_meV": 15.7}, {"pair": "Cr3–Cr4", "distance_Å": 3.59, "neighbours": 1, "J_meV": -6.3}, {"pair": "Cr2–Cr3", "distance_Å": 3.62, "neighbours": 1, "J_meV": -7.9}, {"pair": "Cr2–Cr4", "distance_Å": 4.79, "neighbours": 1, "J_meV": 5.9}]}, "structure": {"cell": {"a": 4.885, "b": 5.218, "c": 8.517, "alpha": 73.73, "beta": 89.5, "gamma": 62.49}, "sites": [["Cr", "1a", 0, 0, 0], ["Cr", "1a", 0.2333, 0.4691, 0.7656], ["Cr", "1a", 0.487, 0.9806, 0.5075], ["Cr", "1a", 0.7405, 0.4873, 0.2545], ["O", "1a", 0.1828, 0.2342, 0.9477], ["F", "1a", 0.1807, 0.233, 0.3164], ["F", "1a", 0.2448, 0.7353, 0.8795], ["F", "1a", 0.2282, 0.2319, 0.633], ["F", "1a", 0.297, 0.7278, 0.5702], ["F", "1a", 0.2993, 0.7362, 0.1935], ["F", "1a", 0.6782, 0.2349, 0.4465], ["F", "1a", 0.6791, 0.2365, 0.8133], ["F", "1a", 0.7454, 0.7346, 0.3816], ["F", "1a", 0.7362, 0.2358, 0.1288], ["F", "1a", 0.7976, 0.7318, 0.6991], ["F", "1a", 0.8038, 0.7405, 0.0645]], "relaxed_in": "r²SCAN+U (U = 1 eV on Cr)", "starting_structure": "a calculated one from the Alexandria database"}, "ground_state": {"method": "r²SCAN+U", "program": "dft", "energy_above_hull_meV_per_atom": 28, "magnetic_order": "ferromagnetic", "kind_of_order_is_decided_in_this_method": false}, "notes_on_the_results": {"notes": ["They are fitted to E = −Σ J e·e over pairs of unit vectors, so a positive J favours parallel spins. There are 16 couplings, out to 4.9 Å, which take in those of longer bonds. Of the couplings, 9 are too small to tell from none, and taken as none. The fit misses the energies by 2.5 meV per spin, where those energies span 190 meV per spin. With only 8 of the couplings it misses by 5.7, so the others may be standing in for something else, and the results are rough.", "All of one atom's couplings add up to: Cr1 +364, Cr2 +361, Cr3 −14.2, Cr4 +0.48 meV.", "Cooled in UppASD, the model ends in a spiral or canted state, 7.5 meV per spin below this order. That gain is 7.8% of the cooled state's energy. In that state the Cr1–Cr4 pairs at 3.58 Å that are parallel in this order have a mean cosine of −0.01, and the Cr2–Cr3 pairs at 3.62 Å that are parallel in this order have a mean cosine of −0.99.", "In a classical Monte Carlo (UppASD) it is disordered even at a twenty-fifth of the 1400 K of mean field, so no ordering temperature or magnons are given. Its couplings of over a twentieth of the strongest join the spins only into small groups.", "With the same couplings, quantum spins that all had one S would have mean-field and Curie–Weiss temperatures (S + 1)/S times as large as these classical ones. But the model's moments differ in size, and if the real spins do too, no such factor holds.", "The remaining notes are on the crystal's structure and ground state.", "The magnetic order is undecided, since the lowest states are too close to rank with confidence."]}, "run_times": {"this_property": ["r²SCAN+U single point, 22 runs (spin-polarised): from 14 s (16 atoms, 60 k-points) to 53 s (32 atoms, 30 k-points) on 16 vCPUs (AMD EPYC), summing to 10 min.", "r²SCAN+U single point (32 atoms, 36 k-points, spin-polarised): 63 s on 16 vCPUs (AMD EPYC).", "UppASD, classical Heisenberg Monte Carlo temperature scan with the model's ground state (4 spins and 7 couplings per cell, supercells of some thousands of spins): 17 s on 16 vCPUs (AMD EPYC).", "Together these used 3.0 vCPU-hours."]}}